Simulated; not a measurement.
{"formula": "Mg3Sb2", "space_group": "Fdd2", "property": "refractive index and optical absorption", "method": {"name": "r²SCAN+rVV10 by independent particles, moved to HSE06's gap, without excitons, local fields, phonons or spin–orbit coupling", "program": "dft", "known_error": "In our tests on 54 crystals with direct gaps over 1.2 eV, it missed the refractive index measured below the gap by 3% on average, while Abbe numbers were about a quarter too high, and absorption near the edge was often only half the measured."}, "notes": ["If p, d or f levels of Sb form a band edge, spin–orbit coupling mixes them, which can shrink the spread between polarisations."], "caution": "Some of these results are doubtful; see the notes after them.", "values": {"refractive_index_at_long_wavelengths": 3.31, "electronic_permittivity": 11.0, "refractive_index_at_589_nm": 4.17, "refractive_index_at_589_nm_by_polarisation": {"along a": 4.48, "along b": 4.18, "along c": 3.81}, "birefringence_at_long_wavelengths": 0.441, "birefringence_at_589_nm": 0.673, "abbe_number": null, "onset_of_direct_absorption_at_1_per_μm_eV": 1.3, "onset_above_band_gap_eV": 0.64, "onset_of_direct_absorption_at_10_per_μm_eV": 2.07, "direct_absorption_at_589_nm_per_μm": 11, "efficiency_of_an_ideal_solar_cell_0.5_μm_thick_by_direct_absorption_percent": 13.5}, "structure": {"cell": {"a": 14.847, "b": 16.352, "c": 4.704}, "sites": [["Mg", "8a", 0, 0, 0], ["Mg", "16b", 0.0126, 0.1795, 0.4302], ["Sb", "16b", 0.0937, 0.3383, 0.4319]], "relaxed_in": "r²SCAN+rVV10", "starting_structure": "a calculated one from the Alexandria database"}, "ground_state": {"method": "r²SCAN+rVV10", "program": "dft", "energy_above_hull_meV_per_atom": 106, "magnetic_order": "none"}, "notes_on_the_results": {"notes": ["Every transition is moved up by 0.10 eV, which makes the least direct gap 1.08 eV, as in HSE06. The band gap in HSE06 is 0.66 eV, and without phonons nothing is absorbed between the two.", "The transition across r²SCAN+rVV10's least direct gap, at Γ, is allowed: its Kane energy 2|p|²/m is 2.35 eV, as a mean over polarisations (7.0 along a, 0.00 along b and 0.00 along c).", "Some polarisation reaches 1 per μm at 1.12 eV, and at 1.45 eV all of them do, a spread of 0.33 eV. By axis, it is first reached at 1.12 eV along a, 1.33 eV along b and 1.45 eV along c.", "Up to 8 eV, the mean ε₂, smoothed by 0.1 eV, has a peak of 21 at 3.5 eV.", "Light of 589 nm lies above the direct gap, so the index there is the real part of a complex one, which we haven't tested and which can change fast with the wavelength. The mean index rises by 0.4422 from 656 to 486 nm, for an Abbe number of 7.2, which doesn't count, since the crystal absorbs at or near those wavelengths.", "Sunlight (AM1.5G) offers 61.1 mA/cm² above the band gap of 0.66 eV, of which a film 500 nm thick on a mirror, with no reflection at its front, absorbs 39.1 by direct transitions. With only the radiative loss of a perfect absorber with that gap, a film's efficiency would be 13.5%. With so indirect a gap a real film also absorbs with a phonon's help, as silicon does, and could be far more efficient.", "Spin–orbit coupling, which is left out, narrows the least direct gap by 0.08 eV, and may move the onsets by as much.", "The onsets share the error of HSE06's gap. In our tests on 27 semiconductors to which it gave under 1 eV, HSE06 missed the measured gap by 0.2 eV on average.", "The remaining notes are on the crystal's structure and ground state.", "The crystal lies 106 meV per atom above another structure of this formula, one from the Materials Project in space group Ia-3.", "Another structure of this formula, a measured one (COD 1539534) in space group P-3m1, lies 99 meV per atom below the crystal.", "In r²SCAN+rVV10, a gap as narrow as this crystal's is often half the real one, or less."]}, "run_times": {"this_property": ["HSE06 single point with band energies (10 atoms, 81 k-points, bands at 2 k-points): 50 s on 16 vCPUs (Intel Xeon).", "r²SCAN+rVV10 single point with independent-particle optics (10 atoms, 160 k-points, 80-point k-mesh for the optics, 111 bands, k·p interpolation between the k-points): 2.6 min on 4 vCPUs (Intel Xeon).", "r²SCAN+rVV10 single point with independent-particle optics (10 atoms, 160 k-points, 1 k-point for the optics, 17 empty bands): 89 s on 4 vCPUs (Intel Xeon).", "Together these used 30 vCPU-minutes."]}}